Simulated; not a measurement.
{"formula": "SmScO3", "space_group": "Pnma", "property": "the electronic and static permittivities, Born charges and optical vibrations at Γ", "method": {"name": "a repeat of the dielectric response, starting from the crystal as relaxed in r²SCAN", "program": "VASP 6.6.1", "run_in": "r²SCAN", "the_first_calculation_was_run_in": "r²SCAN", "as_run": ["VASP calculated the response to a field from finite fields, and the vibrations at Γ from displacements in r²SCAN, for the crystal as our DFT code relaxed it."], "by_quantity": ["birefringence: r²SCAN, of the electrons alone, at long wavelengths; in size", "refractive index: r²SCAN, of the electrons alone, at long wavelengths"], "the_first_calculation_in_general": "Perturbation theory gives the electronic permittivity and, except in most magnets, the Born charges. Where it can't take the ground state's functional, another stands in. Harmonic vibrations give the ions' part. Against measurements, r²SCAN's electronic permittivity was typically 5% off (HSE06's 2%), at worst 31% high or 66% low, and the top frequency 3%. Across 120 crystals, r²SCAN's static permittivity was typically 4% off below 20, and 21% above. Our DFT code gives the electrons' response and force constants. A repeat uses VASP. Our own scripts take slopes where runs give only forces or Berry phases, impose symmetry and sum rules, find the modes, and apply Gonze and Lee's formulas.", "caveats": ["VASP's response to a field is on a fixed k-mesh, and unlike our DFT code's has no test of its own error.", "Our PAW files hold the 4f electrons of Sm in the core, as those of a trivalent ion, so its 4f moments and levels are left out unless a method treats that shell by name."]}, "notes": ["VASP calculated the response to a field from finite fields, and the vibrations at Γ from displacements in r²SCAN, for the crystal as our DFT code relaxed it.", "VASP's response to a field is on a fixed k-mesh, and unlike our DFT code's has no test of its own error. We set its finite fields up to 2.5 times as strong as those from which VASP warns of tunnelling.", "The f projector that our DFT code uses for Sm was set by agreement with VASP, so the two codes aren't wholly independent here."], "structure": {"cell": {"a": 5.774, "b": 7.966, "c": 5.513}, "sites": [["Sm", "4c", 0.0603, 0.25, 0.4825], ["Sc", "4a", 0, 0, 0], ["O", "4c", 0.4542, 0.25, 0.6167], ["O", "8d", 0.1971, 0.5612, 0.6952]], "relaxed_in": "r²SCAN", "starting_structure": "a measured one from the Crystallography Open Database"}, "values": {"electronic_permittivity": 4.47, "static_permittivity": 23.9, "refractive_index": 2.113, "birefringence": 0.057, "lowest_optical_vibration_at_Γ_in_cm⁻¹": 88, "highest_vibration_at_Γ_without_the_longitudinal_shift_in_cm⁻¹": 667, "highest_vibration_at_Γ_with_the_longitudinal_shift_in_cm⁻¹": 674}, "notes_on_the_results": {"notes": ["Electronic permittivity ε∞, with the ions held: 4.52 along a, 4.32 along b and 4.56 along c, with a mean of 4.47. Well below the gap and above the vibrations, the mean gives a refractive index of 2.113, and the birefringence is 0.057.", "Born charges in e, as means over directions: Sm +3.92 (principal values +3.58, +3.90 and +4.29), Sc +3.97, O1 −2.65 (principal values −3.06, −2.92 and −1.97), O2 −2.62 (principal values −3.26, −2.47 and −2.13).", "Static permittivity, with the ions free and the cell held: 21.5 along a, 24.8 along b and 25.2 along c, with a mean of 23.9. Of the 19.4 that the ions add to the mean, 3.83 comes from the vibration at 141 cm⁻¹ (kinetic energy 67% O, 21% Sm and 12% Sc), 3.53 from that at 170 cm⁻¹ (55% O, 30% Sm and 16% Sc) and 1.84 from that at 198 cm⁻¹ (40% O, 34% Sm and 26% Sc). The lowest vibration that adds 0.1 or more is at 102 cm⁻¹ (82% Sm and 13% Sc), and adds 0.21. The polar vibrations' mean frequency, weighted by what each adds and taken over inverse squares, is 199 cm⁻¹.", "Optical vibrations at Γ, without the longitudinal shift, run from 88 to 667 cm⁻¹, and number 57. The lowest one's kinetic energy is 79% Sm and 15% O, and the highest one's 100% O. With the field that a long polar wave brings, the highest frequency in any direction is 674 cm⁻¹, and that vibration's kinetic energy is 76% O and 20% Sc."]}, "run_times": {"this_calculation": ["VASP, r²SCAN finite-field permittivity and Born charges with their ground state (20 atoms, 48 k-points): 44 min on 16 vCPUs (Intel Xeon).", "VASP, r²SCAN forces in one displaced cell for Γ phonons, 17 runs (20 atoms, 36 k-points): 1.9 to 4.1 min each on 16 vCPUs, summing to 49 min.", "Together these used 25 vCPU-hours."]}}